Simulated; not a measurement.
{"formula": "Sr2Rh2Zn3", "space_group": "C2/m", "property": "Bader charges", "method": {"name": "r²SCAN, with Bader's analysis of the density", "program": "our DFT code", "known_error": "In our tests on over 100 crystals, our DFT code's and VASP's mean charges of an element differed by 0.01 e in the median, and by about 0.3 e at most, in perchlorates, where our DFT code's match a calculation with all the electrons."}, "notes": ["Sites are numbered by element in the order of the structure's list, and are given only where an element's atoms differ by 0.05 e or more.", "A Bader charge is not an oxidation state: in a salt it's usually smaller, and in an alloy it also counts how the atoms share the space.", "Our own script averages the atoms' charges, and gives any maximum of the density on a bond between two like atoms of a non-metal or metalloid to those atoms.", "Electrons between the atoms, as in an electride, count as an atom's unless the density has a maximum there."], "structure": {"cell": {"a": 10.943, "b": 4.163, "c": 7.427, "beta": 119.15}, "sites": [["Sr", "4i", 0.3676, 0, 0.2312], ["Rh", "4i", 0.367, 0, 0.802], ["Zn", "2a", 0, 0, 0], ["Zn", "4i", 0.1661, 0, 0.4251]], "relaxed_in": "r²SCAN", "starting_structure": "a calculated one from the Alexandria database"}, "values": {"mean_charges_e": {"Sr": 1.29, "Rh": -1.14, "Zn": -0.1}, "charges_of_unlike_sites_e": {"Zn1": -0.02, "Zn2": -0.14}, "mean_basin_volumes_Å3": {"Sr": 20.2, "Rh": 24.9, "Zn": 19.1}}, "ground_state": {"method": "r²SCAN", "program": "our DFT code", "energy_above_hull_meV_per_atom": 2, "magnetic_order": "none"}, "run_times": {"this_property": ["Our DFT code, r²SCAN single point with Bader charges (7 atoms, 672 k-points): 12 s on 16 vCPUs (AMD EPYC)."]}}